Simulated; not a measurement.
{"conductor": "Au (fcc)", "boundary": "Σ3 (111)[1-10] symmetric tilt boundary (the coherent twin)", "disorientation_deg": 60.0, "series": ["The resistance of grain boundaries in Au (fcc): symmetric tilt about [1-10]", "The resistance of grain boundaries in Au (fcc): symmetric tilt about [11-2]", "The resistance of grain boundaries in Au (fcc): twist on (111)", "The resistance of grain boundaries in Au (fcc): the misorientation of the (111) twin, on other planes through [1-10]", "The resistance of the Σ3 (111)[1-10] symmetric tilt boundary in cubic conductors"], "method": "Landauer transmission at zero bias between two semi-infinite perfect crystals, from plane-wave PAW DFT in our DFT code, in r²SCAN, PBEsol, LAK (the meta-GGA of Lebeda, Aschebrock and Kümmel) and PBEsol+SOC (with spin–orbit coupling), all on one structure. The junction's potential comes from a slab of 21 atoms, with about 15 Å or more of each crystal, k-points that span 38 Å or more, a Gaussian smearing of 0.1 eV and no search for lower electronic states. Each crystal's potential comes from a bulk run of its own. The plane waves fade out smoothly around 420 eV in r²SCAN, 330 eV in PBEsol, 570 eV in LAK and 330 eV in PBEsol+SOC. The conductance per area, G, is averaged over the electrons' energies at 300 K, with the atoms at rest, and is summed over 464 inequivalent k-points in r²SCAN, which the program refined. With G₁ and G₂ the perfect crystals' ballistic conductances, the specific resistance is 1/G − (1/G₁ + 1/G₂)/2, a formula that takes the arriving electrons' directions to be randomised. 1 fΩ m² is 10⁻¹⁵ Ω m². In r²SCAN, PBEsol, LAK and PBEsol+SOC we left out the program's second self-consistent run, at 300 K and on refined k-points.", "structure_found_by": "The clean boundary is flat, ordered and at 0 K. 3,232 trials on interatomic potentials, ranked by the learned potential PET-MAD, proposed its forms. r²SCAN relaxed the best in a periodic bicrystal, whose boundaries are about 14 Å apart, and this is the lowest that ended soundly, or the simplest that ties with it. It was then set between two perfect crystals at r²SCAN's lattice, which were held at the offset of that bicrystal's grains, and r²SCAN relaxed the 21 Å between them again, in a slab with about 7 Å or more of each.", "tests": "On 15 ordered grain boundaries in 11 conductors, 25 Å of each crystal in the slab changed the resistance by at most 0.5%. Relaxing a region about 10 Å thicker around each of those boundaries changed its resistance by at most 2%. As a second code, SIESTA with TBtrans repeated 200 of our smaller ordered boundaries in PBEsol, on the same structures and by the same formula. Of those, 95 had a guest, and 183 were drawn at random. It gave no result on 2 more. Our DFT code's whole resistance differed from SIESTA's by a median 1.3%, and by at most 20%.", "lab_check": "This method missed its lab check. As a share of what measured polycrystals show for each boundary crossed, which is itself uncertain by up to twofold, the median resistance of clean coincidence boundaries was about 90% in Al, 20% in Cu and 20% in Ni. Against less certain measurements it was about 50% in Au and 80% in Mo. Aluminium's coherent twin resisted 9 times as much as in its one measurement, in each of two programs. Earlier studies by this method missed too, as real boundaries in bulk metals resisted more than the calculated ones.", "results": {"r²SCAN": {"specific_resistance_fOhm_m2": 0.0324, "conductance_per_fOhm_m2": 0.8226, "perfect_crystal's_ballistic_conductance_per_fOhm_m2": 0.845, "percent_of_channels_reflected": 2.66, "program's_estimate_of_the_k_sum's_error_in_the_conductance_percent": 0.5}, "PBEsol": {"specific_resistance_fOhm_m2": 0.0403, "conductance_per_fOhm_m2": 0.8131, "perfect_crystal's_ballistic_conductance_per_fOhm_m2": 0.841, "percent_of_channels_reflected": 3.28, "program's_estimate_of_the_k_sum's_error_in_the_conductance_percent": 0.3}, "LAK": {"specific_resistance_fOhm_m2": 0.0278, "conductance_per_fOhm_m2": 0.8303, "perfect_crystal's_ballistic_conductance_per_fOhm_m2": 0.85, "percent_of_channels_reflected": 2.31, "program's_estimate_of_the_k_sum's_error_in_the_conductance_percent": 0.1}, "PBEsol+SOC": {"specific_resistance_fOhm_m2": 0.0536, "conductance_per_fOhm_m2": 0.8022, "perfect_crystal's_ballistic_conductance_per_fOhm_m2": 0.838, "percent_of_channels_reflected": 4.3, "program's_estimate_of_the_k_sum's_error_in_the_conductance_percent": 0.1}}, "range_across_methods_as_percent_of_their_mean": 67.1, "resistivity_that_one_such_boundary_across_a_line_every_10_nm_would_add_uOhm_cm": {"r²SCAN": 0.324, "PBEsol": 0.403, "LAK": 0.278, "PBEsol+SOC": 0.536}, "copper_calculated_likewise": {"boundary": "Σ3 (111)[1-10] symmetric tilt boundary", "specific_resistance_fOhm_m2": {"r²SCAN": 0.0266, "PBEsol": 0.0287, "LAK": 0.0271}, "this_boundary's_over_that": {"r²SCAN": 1.2, "PBEsol": 1.4, "LAK": 1.0}}, "the_boundary": {"about": "In r²SCAN, for the clean boundary in the periodic bicrystal. A bond joins atoms within 3.52 Å. An atom is disturbed if its neighbours lie, as a root mean square, over a tenth of the shortest bond from their places in either grain. So small an energy is sensitive to the k-points. ", "lattice_constants_A": [4.124, 4.124, 4.124], "energy_J_m2": 0.016, "excess_volume_A3_per_A2": 0.02, "repeat's_area_A2": 7.4, "the_boundary's_plane_is": "a mirror", "disturbed_atoms_per_nm2": 13.6, "net_bonds_missing_per_nm2": 0.0, "shortest_distances_A": {"bicrystal": {"Au–Au": 2.92}, "bulk": {"Au–Au": 2.92}}}, "its_electrons": {"method": "r²SCAN", "percent_reflected_at_0.15_eV_below_the_Fermi_level_at_it_and_0.15_eV_above": [2.9, 2.6, 2.2], "least_and_most_Bader_charge_e": {"between_the_crystals": {"Au": [0.0, 0.0]}, "in_the_lower_crystal": {"Au": 0.0}}}, "structure": {"repeat_in_the_plane_A": [[2.9164, 0.0, 0.0], [1.4582, 2.5257, 0.0]], "lower_crystal": {"fills_the_heights_below_A": 3.582, "vectors_A": [[1.4582, -2.5257, 0.0], [2.9164, 0.0, 0.0], [1.4582, -0.8419, 2.3813]], "atoms_A": [["Au", 1.458, 0.0, 7.154]]}, "atoms_between_A": [["Au", 2.916, 0.842, 4.773], ["Au", 1.458, 0.0, 7.154], ["Au", 1.458, 1.684, 9.535], ["Au", 2.916, 0.842, 11.916], ["Au", 1.458, 0.0, 14.308], ["Au", 2.916, 0.842, 16.701], ["Au", 1.458, 1.684, 19.081], ["Au", 1.458, 0.0, 21.462], ["Au", 2.916, 0.842, 23.843]], "upper_crystal": {"fills_the_heights_above_A": 25.034, "vectors_A": [[-1.4582, 2.5257, 0.0], [-2.9164, 0.0, 0.0], [-1.4582, 0.8419, 2.3813]], "atoms_A": [["Au", 1.458, 0.0, 21.462]]}}, "run_times": ["r²SCAN relaxation between two leads, in our DFT code (15 atoms): 20 s on 16 vCPUs (Intel Xeon).", "r²SCAN transmission in our DFT code (21 atoms): 46 s on 16 vCPUs (AMD EPYC).", "PBEsol transmission in our DFT code (21 atoms): 56 s on 16 vCPUs (Intel Xeon 6975P-C).", "LAK transmission in our DFT code (21 atoms): 87 s on 16 vCPUs (AMD EPYC).", "PBEsol+SOC transmission in our DFT code (21 atoms): 24 s on one H100."]}